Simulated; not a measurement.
{"formula": "AmS2I2", "space_group": "P-1", "property": "magnetic ground state among collinear orders", "method": {"name": "r²SCAN+rVV10", "program": "dft", "known_error": "On compounds of Ce, Yb and the actinides in our tests, it told rightly whether a magnet has a net moment or is an antiferromagnet in 29 of 41, and gave moments to 30 of 43 that have no magnetic order."}, "notes": ["The moments are spins alone, and a site's is that within a sphere whose radius is about 0.4 of its atom's shortest bond.", "A label such as S1 counts that element's sites, in the structure's order.", "The values with spin–orbit coupling rest on a further run, with no atom moved and the spins started along c. All the others leave it out.", "Nearly all the compounds of Am from which the hull is built are copies of like elements' compounds, so a missing competing phase is likelier than usual.", "A partly filled 5f shell has several states in r²SCAN, and a calculation can end in one that is up to 0.1 eV per atom above the lowest, with another gap and another ranking of the magnetic orders. In our tests against measurement, r²SCAN bound trivalent americium too weakly, by about 0.8 eV for each Am atom, and tetravalent by 0.4. So it can make americium divalent where it really isn't.", "The moments on americium are the spins alone, without the orbital moment. In trivalent americium, the usual kind, the orbital moment cancels the spin, so americium may really have no moment.", "r²SCAN puts the filled 5f levels of americium too high and the empty ones too low, so the real gap may be much wider than r²SCAN's, as it was by 1.5 to 2 eV in our tests of three dioxides."], "caution": "Some of these results are doubtful; see the notes after them.", "structure": {"cell": {"a": 7.436, "b": 7.509, "c": 8.055, "alpha": 65.72, "beta": 61.51, "gamma": 60.56}, "sites": [["Am", "2i", 0.1482, 0.146, 0.004], ["S", "2i", 0.1555, 0.043, 0.6985], ["S", "2i", 0.3001, 0.7848, 0.8727], ["I", "2i", 0.0525, 0.4265, 0.2586], ["I", "2i", 0.4059, 0.7852, 0.2707]], "relaxed_in": "r²SCAN+rVV10", "starting_structure": "a guess, made by putting other elements into another crystal's structure, with its cell estimated from like compounds, by learned potentials and a fit to DFT's volumes"}, "values": {"magnetic_order": "antiferromagnetic", "kind_of_order_is_decided_in_this_method": false, "net_moment_μB_per_formula_unit": 0.0, "site_moments_μB": {"Am": [5.8, -5.8], "S1": [0.19, -0.19], "S2": [0.2, -0.2], "I1": [0.12, -0.12], "I2": [0.12, -0.12]}, "with_spin_orbit": {"sizes_of_spin_moments_μB": {"Am": 5.55, "S": 0.18}}, "without_it_on_the_same_k_points": {"sizes_of_spin_moments_μB": {"Am": 5.8, "S": 0.2}}, "list_of_orders": [{"order": "the ground state's order (spins opposed in none of the Am–Am pairs at 3.83 Å, none at 4.55 Å, none at 4.64 Å and all at 6.85 Å)", "energy_meV_per_magnetic_atom": -1.5}, {"order": "parallel spins", "energy_meV_per_magnetic_atom": 0}, {"order": "spins opposed in none of the Am–Am pairs at 3.83 Å, none at 4.55 Å, all at 4.64 Å and all at 6.85 Å", "energy_meV_per_magnetic_atom": 10.6}, {"order": "spins opposed in none of the Am–Am pairs at 3.83 Å, half at 4.55 Å, half at 4.64 Å and all at 6.85 Å", "energy_meV_per_magnetic_atom": 12.5}, {"order": "spins opposed in all of the Am–Am pairs at 3.83 Å, none at 4.55 Å, none at 4.64 Å and all at 6.85 Å", "energy_meV_per_magnetic_atom": 30}]}, "ground_state": {"method": "r²SCAN+rVV10", "program": "dft", "energy_above_hull_meV_per_atom": 56}, "notes_on_the_results": {"notes": ["By their coarse meshes of k-points, the list's energies can be several meV off.", "The magnetic order is undecided, since the lowest states are too close to rank with confidence. One of them has a net moment of 5.0 μB per formula unit, and the values are for another. Spins are parallel out to 4.63 Å, and opposed in all of the Am–Am pairs at 6.86 Å and in none at 7.44 Å. The spins form alternating (001) layers, 6.9 Å apart.", "This is the lowest state found from 22 collinear starts. The list's distances and energies, per Am, are from rougher runs with fewer k-points, on the structure relaxed from parallel spins. With the two compared states relaxed and with the full k-points, this state lies 1.8 meV per Am below parallel spins. The list leaves out further states, from +13.2 up."]}}